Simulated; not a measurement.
{"formula": "BaCr4S7", "space_group": "P2_1/c", "property": "phonon spectrum", "method": {"name": "harmonic phonons by finite displacements in r²SCAN", "program": "The DFT code for the forces and phonopy 4.13 for the interpolation, with our own scripts for the force constants and sums", "known_error": "In our tests of r²SCAN on magnetic insulators, mostly with a U, the highest optical frequency at Γ, without any longitudinal shift, was typically 1% from the measured one and at worst 35% (17 crystals), and the entropy, which lacks the spins' part, up to 22% too low (4)."}, "notes": ["The force constants are from frozen waves at 8 distinct wavevectors, on a superlattice that is at least 11 Å across.", "The LO–TO splitting is from Born charges and ε∞ found by perturbation theory with PBEsol+U, on the crystal as relaxed in PBEsol+U, with a U of 2.8 eV on Cr, so the longitudinal modes and the highest frequency are less sure than the rest.", "The sums over the modes are given whether or not the crystal survives to each temperature, and leave out anharmonicity, thermal expansion and the spins' part.", "An instability between the calculated wavevectors could be missed, as could a weak one to a uniform strain.", "The Debye temperature is that of a Debye spectrum with the same mean frequency, and can lie far from the usual one, which rests on the sound waves.", "The dispersion's lines are in the reciprocal axes of the conventional cell, and run from Γ up to the wave that doubles the primitive cell. A point with * is interpolated, which is least sure for the lowest branches, and can make a real mode imaginary. At ζ = 0 the longitudinal modes have their shift for that direction. Only the lowest and the highest modes are listed, and … stands for the rest.", "Wavevectors q are in the reciprocal axes of the conventional cell.", "The remaining notes are on the crystal's structure and ground state.", "r²SCAN can choose the wrong magnetic order, or give one to a crystal that really has none."], "caution": "The crystal's structure or ground state is in some doubt; see the notes after the results.", "structure": {"cell": {"a": 6.79, "b": 22.885, "c": 5.943, "beta": 89.97}, "sites": [["Ba", "4e", 0.1281, 0.1721, 0.1068], ["Cr", "4e", 0.1279, 0.5005, 0.2317], ["Cr", "4e", 0.3688, 0.7494, 0.1184], ["Cr", "4e", 0.3706, 0.6274, 0.7412], ["Cr", "4e", 0.3751, 0.0076, 0.2558], ["S", "4e", 0.1196, 0.062, 0.4168], ["S", "4e", 0.1279, 0.5555, 0.5866], ["S", "4e", 0.1365, 0.7005, 0.865], ["S", "4e", 0.3725, 0.5605, 0.0606], ["S", "4e", 0.3684, 0.6695, 0.3787], ["S", "4e", 0.3792, 0.0596, 0.9047], ["S", "4e", 0.3987, 0.2009, 0.6353]], "relaxed_in": "r²SCAN", "starting_structure": "a calculated one from the Materials Project"}, "values": {"has_imaginary_modes": false, "highest_frequency_cm-1": 394, "optical_frequencies_at_gamma_cm-1": [27, 35, 42, 48, 50, 51, 53, 56, 56, 61, 64, 68, 74, 80, 81, 82, 83, 89, 89, 92, 95, 99, 109, 111, 120, 127, 134, 145, 146, 155, 156, 156, 158, 158, 166, 169, 169, 171, 173, 173, 176, 178, 180, 184, 184, 187, 189, 191, 193, 193, 198, 201, 203, 205, 205, 206, 208, 208, 210, 222, 223, 227, 228, 228, 230, 234, 234, 236, 241, 244, 245, 245, 246, 246, 248, 254, 255, 255, 258, 267, 268, 270, 270, 274, 276, 281, 282, 284, 284, 284, 289, 292, 292, 296, 298, 299, 300, 303, 306, 312, 314, 314, 315, 316, 316, 317, 320, 321, 321, 324, 324, 326, 327, 329, 330, 332, 332, 333, 334, 336, 337, 338, 339, 340, 341, 341, 342, 349, 349, 351, 352, 355, 355, 358, 360, 367, 367, 367, 379, 391, 393], "frequencies_at_zone_boundary_cm-1": {"q = (0, 1/2, 0)": [15, 15, 27, 27, 38, 38, 45, 45, 51, 51, 55, 55, 58, 58, 78, 78, 80, 80, 82, 82, 88, 88, 91, 91, 110, 110, 120, 120, 124, 124, 146, 146, 155, 155, 158, 158, 162, 162, 171, 171, 171, 171, 174, 174, 179, 179, 185, 185, 189, 189, 192, 192, 195, 195, 202, 202, 205, 205, 207, 207, 210, 210, 223, 223, 228, 228, 232, 232, 233, 233, 240, 240, 243, 243, 245, 245, 252, 252, 255, 255, 258, 258, 268, 268, 270, 270, 275, 275, 282, 282, 284, 284, 289, 289, 294, 294, 298, 298, 299, 299, 305, 305, 313, 313, 315, 315, 316, 316, 319, 319, 321, 321, 325, 325, 326, 326, 330, 330, 333, 333, 334, 334, 338, 338, 339, 339, 340, 340, 341, 341, 349, 349, 352, 352, 357, 357, 360, 360, 367, 367, 379, 379, 393, 393], "q = (0, 0, 1/2)": [40, 40, 41, 41, 49, 49, 51, 51, 72, 72, 75, 75, 77, 77, 77, 77, 95, 95, 100, 100, 108, 108, 110, 110, 122, 122, 128, 128, 129, 129, 136, 136, 150, 150, 153, 153, 156, 156, 158, 158, 158, 158, 163, 163, 165, 165, 166, 166, 170, 170, 174, 174, 195, 195, 203, 203, 210, 210, 213, 213, 214, 214, 217, 217, 222, 222, 227, 227, 241, 241, 244, 244, 250, 250, 250, 250, 253, 253, 253, 253, 261, 261, 269, 269, 277, 277, 279, 279, 280, 280, 286, 286, 289, 289, 296, 296, 299, 299, 299, 299, 306, 306, 309, 309, 317, 317, 318, 318, 320, 320, 322, 322, 324, 324, 325, 325, 327, 327, 330, 330, 331, 331, 332, 332, 336, 336, 337, 337, 348, 348, 352, 352, 355, 355, 361, 361, 364, 364, 366, 366, 371, 371, 380, 380], "q = (0, 1/2, 1/2)": [40, 40, 41, 41, 49, 49, 51, 51, 72, 72, 75, 75, 77, 77, 77, 77, 95, 95, 103, 103, 104, 104, 108, 108, 127, 127, 129, 129, 130, 130, 134, 134, 148, 148, 153, 153, 157, 157, 157, 157, 162, 162, 162, 162, 164, 164, 165, 165, 171, 171, 172, 172, 198, 198, 200, 200, 212, 212, 213, 213, 214, 214, 214, 214, 224, 224, 226, 226, 240, 240, 244, 244, 250, 250, 251, 251, 252, 252, 253, 253, 261, 261, 268, 268, 278, 278, 279, 279, 280, 280, 286, 286, 289, 289, 296, 296, 299, 299, 299, 299, 306, 306, 309, 309, 317, 317, 318, 318, 320, 320, 323, 323, 324, 324, 325, 325, 326, 326, 330, 330, 332, 332, 332, 332, 337, 337, 337, 337, 348, 348, 351, 351, 356, 356, 361, 361, 364, 364, 365, 365, 372, 372, 380, 380], "q = (1/2, 0, 0)": [42, 44, 50, 50, 51, 56, 59, 60, 62, 62, 68, 71, 74, 80, 80, 82, 89, 94, 95, 102, 105, 108, 113, 114, 117, 120, 121, 126, 128, 129, 131, 134, 137, 145, 147, 150, 161, 165, 168, 168, 173, 175, 176, 178, 180, 183, 183, 185, 186, 188, 192, 194, 196, 198, 198, 198, 200, 201, 208, 209, 211, 211, 221, 223, 225, 226, 228, 228, 232, 235, 241, 243, 243, 244, 248, 252, 254, 257, 257, 258, 261, 262, 264, 267, 269, 275, 278, 280, 281, 281, 282, 282, 285, 288, 290, 293, 296, 296, 298, 301, 304, 306, 306, 309, 310, 310, 313, 314, 314, 315, 316, 318, 319, 319, 326, 327, 328, 329, 330, 332, 332, 333, 334, 336, 338, 339, 339, 342, 343, 345, 346, 347, 355, 356, 356, 356, 361, 365, 366, 367, 369, 369, 374, 378], "q = (1/2, 1/2, 0)": [43, 43, 50, 50, 54, 54, 61, 61, 62, 62, 65, 65, 77, 77, 82, 82, 89, 89, 99, 99, 111, 111, 113, 113, 117, 117, 124, 124, 126, 126, 135, 135, 140, 140, 148, 148, 163, 163, 169, 169, 173, 173, 176, 176, 182, 182, 184, 184, 187, 187, 193, 193, 197, 197, 198, 198, 200, 200, 209, 209, 211, 211, 222, 222, 225, 225, 228, 228, 233, 233, 242, 242, 244, 244, 250, 250, 256, 256, 258, 258, 261, 261, 265, 265, 272, 272, 280, 280, 281, 281, 282, 282, 287, 287, 292, 292, 296, 296, 300, 300, 305, 305, 308, 308, 310, 310, 313, 313, 315, 315, 317, 317, 319, 319, 327, 327, 328, 328, 330, 330, 333, 333, 334, 334, 339, 339, 340, 340, 344, 344, 347, 347, 355, 355, 356, 356, 362, 362, 366, 366, 369, 369, 376, 376], "q = (1/2, 0, 1/2)": [48, 48, 49, 49, 62, 62, 63, 63, 71, 71, 75, 75, 86, 86, 86, 86, 107, 107, 112, 112, 120, 120, 125, 125, 130, 130, 134, 134, 138, 138, 144, 144, 149, 149, 150, 150, 154, 154, 156, 156, 158, 158, 160, 160, 167, 167, 171, 171, 174, 174, 180, 180, 183, 183, 187, 187, 204, 204, 208, 208, 218, 218, 219, 219, 222, 222, 225, 225, 246, 246, 246, 246, 254, 254, 255, 255, 260, 260, 261, 261, 265, 265, 269, 269, 275, 275, 276, 276, 282, 282, 284, 284, 296, 296, 297, 297, 300, 300, 303, 303, 304, 304, 308, 308, 308, 308, 312, 312, 316, 316, 317, 317, 321, 321, 326, 326, 328, 328, 330, 330, 331, 331, 332, 332, 338, 338, 340, 340, 344, 344, 344, 344, 352, 352, 356, 356, 360, 360, 365, 365, 368, 368, 373, 373], "q = (1/2, 1/2, 1/2)": [49, 49, 49, 49, 62, 62, 63, 63, 71, 71, 75, 75, 86, 86, 86, 86, 107, 107, 113, 113, 119, 119, 127, 127, 130, 130, 133, 133, 138, 138, 142, 142, 149, 149, 150, 150, 155, 155, 156, 156, 158, 158, 160, 160, 167, 167, 171, 171, 172, 172, 180, 180, 182, 182, 187, 187, 205, 205, 207, 207, 219, 219, 219, 219, 222, 222, 225, 225, 246, 246, 246, 246, 254, 254, 254, 254, 260, 260, 260, 260, 266, 266, 269, 269, 275, 275, 276, 276, 282, 282, 283, 283, 296, 296, 297, 297, 300, 300, 303, 303, 304, 304, 308, 308, 308, 308, 312, 312, 317, 317, 317, 317, 321, 321, 325, 325, 328, 328, 329, 329, 331, 331, 331, 331, 338, 338, 339, 339, 344, 344, 344, 344, 354, 354, 354, 354, 360, 360, 367, 367, 367, 367, 373, 373]}, "dispersion_cm-1": {"(ζ, 0, 0)": {"ζ = 0": [0, 0, 0, 27, 35, 42, 48, 51, 52, 53, 56, 59, 61, 64, 68, 73, 80, "…", 367, 367, 379, 391, 393], "ζ = 1/4*": [29, 30, 42, 48, 49, 51, 56, 57, 57, 59, 66, 67, 70, 71, 77, "…", 365, 368, 378, 383, 384], "ζ = 1/2": [42, 44, 50, 50, 51, 56, 59, 60, 61, 62, 68, 71, 74, 80, 80, "…", 365, 367, 369, 369, 374, 378]}, "(0, ζ, 0)": {"ζ = 0": [0, 0, 0, 27, 35, 42, 48, 51, 51, 53, 56, 56, 62, 64, 68, 73, 80, 81, "…", 367, 374, 379, 392, 393], "ζ = 1/4*": [8, 14, 20, 23, 37, 40, 48, 49, 51, 52, 56, 56, 58, 60, 73, "…", 367, 376, 380, 392, 394], "ζ = 1/2": [15, 15, 27, 27, 38, 38, 45, 45, 51, 51, 55, 55, 58, 58, 78, 78, 81, 81, 82, 82, 88, 88, 91, 91, 110, 110, 120, 120, 124, 124, "…", 357, 357, 360, 360, 367, 367, 379, 379, 393, 393]}, "(0, 0, ζ)": {"ζ = 0": [0, 0, 0, 27, 35, 42, 48, 51, 53, 54, 56, 60, 61, 65, 68, 73, 80, "…", 367, 376, 379, 391, 393], "ζ = 1/4*": [28, 35, 43, 45, 46, 47, 50, 51, 55, 66, 67, 68, 71, 77, 79, "…", 369, 372, 375, 383, 384], "ζ = 1/2": [40, 40, 41, 41, 49, 49, 51, 51, 72, 72, 75, 75, 77, 77, 77, 77, 95, 95, 100, 100, 108, 108, 110, 110, 122, 122, 128, 128, 129, 129, "…", 361, 361, 364, 364, 366, 366, 371, 371, 380, 380]}}, "density_of_states": {"bin_width_cm-1": 20, "percent_of_modes": [0, 1, 5, 5, 4, 3, 4, 5, 7, 5, 5, 4, 8, 6, 7, 9, 11, 6, 5, 0]}, "mean_frequency_cm-1": 229, "mean_frequency_by_element_cm-1": {"Ba": 64, "Cr": 225, "S": 255}, "debye_temperature_of_the_mean_frequency_K": 439, "widest_gap_cm-1": 0, "zero_point_energy_meV_per_atom": 42.6, "vibrational_free_energy_meV_per_atom": {"50 K": 42, "100 K": 40, "200 K": 26, "298 K": 2, "600 K": -111, "1000 K": -319}, "vibrational_entropy_J_per_K_mol_atoms": {"50 K": 2.4, "100 K": 7.7, "200 K": 18.7, "298 K": 27.1, "600 K": 43.5, "1000 K": 56.0}, "isochoric_heat_capacity_J_per_K_mol_atoms": {"50 K": 4.5, "100 K": 11.6, "200 K": 19.6, "298 K": 22.2, "600 K": 24.2, "1000 K": 24.7}, "isochoric_specific_heat_at_298_K_J_per_g_K": 0.468, "mean_on_site_force_constant_N_per_m": {"Ba": 38, "Cr": 179, "S": 136}, "rms_displacement_along_one_axis_at_298_K_Å": {"Ba": 0.128, "Cr": 0.079, "S": 0.09}, "rms_displacement_along_one_axis_at_0_K_Å": {"Ba": 0.046, "Cr": 0.042, "S": 0.05}, "rms_displacement_by_axis_at_298_K_Å": {"Ba": {"a": 0.129, "b": 0.111, "c": 0.143}, "Cr": {"a": 0.084, "b": 0.076, "c": 0.076}, "S": {"a": 0.101, "b": 0.085, "c": 0.083}}}, "ground_state": {"method": "r²SCAN", "program": "dft", "energy_above_hull_meV_per_atom": 8, "magnetic_order": "antiferromagnetic"}, "notes_on_the_results": {"notes": ["The optical frequencies at Γ are without the shift of the longitudinal modes, which takes none above the highest.", "The zone's boundary is listed only where a wave doubles the cell. The softest mode there has 40% of its kinetic energy on S, 36% on Cr and 24% on Ba, and moves the atoms mostly along a.", "The spectrum has no gap wider than 6 cm⁻¹.", "The forces are those of its calculated antiferromagnetic order at 0 K.", "The remaining notes are on the crystal's structure and ground state.", "Without a U, the gap in r²SCAN of a compound with moments on an open d shell can be several times too narrow."]}, "run_times": {"this_property": ["r²SCAN single point, 112 runs (96 atoms, 48 k-points, spin-polarised): 3.0 to 39 min each on 16 vCPUs, summing to 20 h.", "r²SCAN single point, 216 runs (192 atoms, 24 k-points, spin-polarised): 5.7 to 30 min each on 32 vCPUs (Intel Xeon), summing to 47 h.", "PBEsol+U single point, 3 runs (96 atoms, spin-polarised): from 23 s (6 k-points) to 2.8 min (48 k-points) on 16 vCPUs, summing to 5.1 min.", "PBEsol+U relaxation (96 atoms, 12 k-points, spin-polarised, 6 steps): 3.9 min on 16 vCPUs (Intel Xeon).", "PBEsol+U single point with band energies, 2 runs (96 atoms, 24 k-points, spin-polarised): 2.9 min (bands at 11 k-points) and 4.2 min (bands at 28 k-points) on 16 vCPUs (Intel Xeon).", "PBEsol+U DFPT permittivity and Born charges with their ground state (96 atoms, 24 k-points, further k-points of its own for the field's response, spin-polarised): 52 min on 16 vCPUs (Intel Xeon).", "phonopy, phonon spectrum and thermal properties from given force constants (48 atoms): 13 s on 4 vCPUs (AMD EPYC).", "phonopy, phonon density of states from given force constants (48 atoms): 4 s on 4 vCPUs (AMD EPYC).", "phonopy, phonon dispersion from given force constants (48 atoms): 3 s on 4 vCPUs (AMD EPYC).", "Together these used 1839 vCPU-hours."]}}